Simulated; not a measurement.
{"formula": "WFeIr2", "space_group": "Pmmm", "property": "Mössbauer parameters", "of": {"nucleus": "193Ir"}, "method": {"name": "r²SCAN", "program": "dft", "known_error": "These runs use the DFT code's usual PAW data, as the ground state did."}, "notes": ["The hyperfine field rests on the calculated magnetic order, leaves out its orbital and dipolar parts, which can be as large, and isn't given as a value. It has hardly been tested at this nucleus, and may be several times off.", "Spin–orbit coupling is left out, which can move the gradients at and beside W and Ir. In our tests it moved some heavy elements' by next to nothing, and Bi's in Bi₂Se₃ by over half.", "The gradients are those of the magnetic state, whose order, uneven filling of the orbitals or slight distortion can give a site a gradient or an asymmetry that the structure's symmetry forbids.", "The remaining notes are on the crystal's structure and ground state.", "r²SCAN puts the magnetic metals Cr, Fe and Co too low in energy beside many of their compounds, so one that has been made can seem unstable, most of all where that element is among its competing phases.", "r²SCAN can give a metal moments that are too large, or that the real one lacks, and can choose the wrong order."], "values": {"sites": {"Ir": {"isomer_shift_mm_per_s": 0.79, "quadrupole_splitting_mm_per_s": 1.06, "Vzz_1e21_V_per_m2": 6.78, "asymmetry": 0.29, "Vzz_axis": "along b", "contact_hyperfine_field_T": null}}}, "structure": {"cell": {"a": 2.753, "b": 3.744, "c": 5.473}, "sites": [["W", "1a", 0, 0, 0], ["Fe", "1c", 0, 0, 0.5], ["Ir", "2t", 0.5, 0.5, 0.2568]], "relaxed_in": "r²SCAN", "starting_structure": "a calculated one from the Alexandria database"}, "ground_state": {"method": "r²SCAN", "program": "dft", "energy_above_hull_meV_per_atom": 55, "magnetic_order": "ferromagnetic"}, "notes_on_the_results": {"notes": ["The parameters are for atoms at rest. Velocities are for the γ ray of 73 keV. The splitting has the sign of eQVzz, for the ground level's tabulated quadrupole moment Q of +751 mb (Stone, IAEA, INDC(NDS)-0833, 2021).", "At Ir the calculation gives a contact hyperfine field of −30.4 T, counted as positive along the crystal's net spin moment.", "By Löwdin's projections in the DFT code, Ir's d orbitals hold 7.96 electrons, and dxy + dx²−y² − (dxz + dyz)/2 − dz² is −0.02, with z along the axis of Vzz. These counts move charge from anions to cations, so they compare only between sites with like neighbours, and to about 0.03 electron. A positive imbalance makes Vzz more positive, but uneven p orbitals, which aren't counted, often outweigh it.", "The isomer shift is against Ir metal, from the density at the nucleus by a straight line that is fitted to the measured shifts of 7 sites. So few sites make the known error itself unsure, and five of them are complex ions, which we calculated in salts of our own choice."]}, "run_times": {"this_property": ["r²SCAN single point with electric field gradients (4 atoms, 17,640 k-points, spin-polarised): 64 s on 16 vCPUs (Intel Xeon).", "r²SCAN single point with electric field gradients on a coarser k-mesh as a check (4 atoms, 6,930 k-points, spin-polarised): 50 s on 16 vCPUs (Intel Xeon).", "r²SCAN single point (4 atoms, 3,744 k-points, spin-polarised): 44 s on 16 vCPUs (Intel Xeon).", "Together these used 42 vCPU-minutes."]}}